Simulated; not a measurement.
{"formula": "KGaP4O12", "space_group": "C2/m", "property": "effective masses", "method": {"name": "r²SCAN without spin–orbit coupling or phonons, as the bare bands' conductivity masses, averaged over each edge's carriers at 300 K", "program": "The DFT code and BoltzTraP2 26.3.1", "known_error": "We have no test on bands as narrow as its holes', whose masses depend strongly on the functional, and whose real carriers often hop as small polarons, while in our tests the electrons' masses of 12 semiconductors were 8% off HSE06's."}, "notes": ["A carrier's mass is the harmonic mean over directions.", "The distance to the next band is the least at one k-point, among the states within 0.1 eV of the edge.", "A density-of-states mass gives the effective density of states at 300 K, and can lie under the conductivity mass where a band isn't parabolic.", "The remaining notes are on the crystal's structure and ground state.", "The gap in r²SCAN is typically 20 to 30% too narrow, by our tests."], "structure": {"cell": {"a": 16.828, "b": 12.285, "c": 5.134, "beta": 101.08}, "sites": [["K", "4i", 0.0912, 0, 0.7429], ["Ga", "4e", 0.25, 0.25, 0], ["P", "8j", 0.0773, 0.2223, 0.1641], ["P", "8j", 0.1897, 0.3799, 0.4689], ["O", "4g", 0, 0.2851, 0], ["O", "4i", 0.3414, 0, 0.6086], ["O", "8j", 0.0539, 0.1229, 0.2881], ["O", "8j", 0.1081, 0.3149, 0.3821], ["O", "8j", 0.1381, 0.2124, 0.9841], ["O", "8j", 0.2164, 0.3743, 0.7628], ["O", "8j", 0.249, 0.152, 0.694]], "relaxed_in": "r²SCAN", "starting_structure": "a measured one from the Crystallography Open Database"}, "values": {"electron_mass_mₑ": 0.61, "electron_masses_by_direction_mₑ": {"at 3° from c": 0.56, "along b": 0.63, "at 3° from the normal to the bc plane": 0.65}, "electron_density_of_states_mass_mₑ": 0.6, "effective_density_of_conduction_states_at_300_K_per_cm3": 1.2e+19, "conduction_bottom_at": "Γ", "distance_to_the_next_conduction_band_eV": 0.88, "hole_mass_mₑ": 10, "hole_masses_by_direction_mₑ": {"at 8° from c": 4.9, "at 8° from the normal to the bc plane": 18, "along b": 32}, "hole_density_of_states_mass_mₑ": 6.8, "effective_density_of_valence_states_at_300_K_per_cm3": 4.5e+20, "valence_top_at": "Γ", "distance_to_the_next_valence_band_eV": 0.05}, "ground_state": {"method": "r²SCAN", "program": "dft", "energy_above_hull_meV_per_atom": 0, "magnetic_order": "none"}, "run_times": {"this_property": ["r²SCAN single point with band energies, 5 runs (36 atoms, 24 k-points): from 21 s (bands at 37 k-points) to 58 s (bands at 141 k-points) on 16 vCPUs (AMD EPYC), summing to 3.6 min.", "BoltzTraP2, band interpolation and Boltzmann transport (36 atoms, 5 bands, 302 irreducible k-points): 3 s on 4 vCPUs (Intel Xeon).", "Together these used 58 vCPU-minutes."]}}